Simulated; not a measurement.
{"formula": "Ca2MnO4", "space_group": "Cmce", "property": "Bader charges", "method": {"name": "r²SCAN+U (U = 1.7 eV on Mn), with Bader's analysis of the density", "program": "our DFT code", "known_error": "In our tests on over 100 crystals, our DFT code's and VASP's mean charges of an element differed by 0.01 e in the median, and by about 0.3 e at most, in perchlorates, where our DFT code's match a calculation with all the electrons."}, "notes": ["Sites are numbered by element in the order of the structure's list, and are given only where an element's atoms differ by 0.05 e or more.", "A Bader charge is not an oxidation state: in a salt it's usually smaller, and in an alloy it also counts how the atoms share the space.", "Our own script averages the atoms' charges, and gives any maximum of the density on a bond between two like atoms of a non-metal or metalloid to those atoms.", "The remaining notes are on the crystal's structure and ground state.", "In our tests on oxides, the gap in r²SCAN with a U missed measured ones by 0.5 eV on average, and was about as often too wide as too narrow.", "r²SCAN+U can choose the wrong magnetic order, or give one to a crystal that really has none."], "structure": {"cell": {"a": 12.068, "b": 5.169, "c": 5.169}, "sites": [["Ca", "8d", 0.3514, 0, 0], ["Mn", "4a", 0, 0, 0], ["O", "8d", 0.161, 0, 0], ["O", "8f", 0, 0.2053, 0.2947]], "relaxed_in": "r²SCAN+U (U = 1.7 eV on Mn)", "starting_structure": "a calculated one from the Open Quantum Materials Database"}, "values": {"mean_charges_e": {"Ca": 1.58, "Mn": 2.01, "O": -1.29}, "charges_of_unlike_sites_e": {"O1": -1.36, "O2": -1.23}, "mean_basin_volumes_Å3": {"Ca": 11.5, "Mn": 6.4, "O": 12.8}}, "ground_state": {"method": "r²SCAN+U", "program": "our DFT code", "energy_above_hull_meV_per_atom": 0, "magnetic_order": "antiferromagnetic"}, "run_times": {"this_property": ["Our DFT code, r²SCAN+U single point with Bader charges (14 atoms, 216 k-points, spin-polarised): 22 s on 16 vCPUs (AMD EPYC)."]}}